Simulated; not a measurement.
{"step": "the O vacancy + H₂ → 2 H on its cations", "site": "a vacancy of O", "place": "1.0 Å into the amorphous HfO₂ from interface 2, the lower (001) face of Si under HfO₂", "stack": "HfO₂ on Si(001)", "series": ["the reactions of one O vacancy (at O120, a vacancy of O) in a stack of HfO₂ on Si(001), by the reagent"], "model": "The clean cell has 237 atoms and is 10.9 × 10.9 Å in the plane. It repeats 17 Å of Si and 14 Å of amorphous HfO₂, with no vacuum. The cell is a periodic stack of 17 Å of Si(001), at its own r²SCAN lattice in the plane, and 14 Å of amorphous HfO₂, of about 10.0 g/cm³. The channel's two faces have 24 Si–O and 4 Si–H bonds, and 2 Si–Si between their own atoms. The film has just enough oxygen to close every shell. The learned potentials NEP89 and PET-MAD melted the film and cooled it over about 160 ps, with restraints that kept the faces' chosen bonds, the layers and a small dipole, and kept it from crystallising. It was chosen from several such quenches for a clean gap and a weak field in the channel, in r²SCAN. r²SCAN made and undid 24 defects in it, to let it settle, and relaxed its atoms and its period. A real interface has many local structures, and this is only one model.", "method": "Plane-wave PAW DFT in our DFT code, with waves that fade out about a cutoff of 510 eV and end at 561, the one k-point (¼, ¼, ¼) and 0.01 eV of Gaussian smearing. A model of springs sketched routes for this step, with its possible partners and the sides from which they meet. PET-MAD and another learned potential followed those, and proposed 2 routes. The meta-GGA r²SCAN took a single point at each one's top, and relaxed the ends of each, with all atoms free in a fixed lattice. It ran a climbing-image nudged elastic band of five inner images on 2 of them, and the one with about the lowest top is given, with a preference for the named bonds and for low ends. The screened hybrid HSE06 then relaxed that route's ends and band again. The values in the double range-separated hybrid HISS are single points on HSE06's structures. The values in r²SCAN+rVV10 and the GGA RPBE are single points on r²SCAN's structures. The periodic images of each stage's fitted dipole are removed by this study's own model of layered dielectrics. Every functional's start, top and end were solved with a search for lower electronic states. This is one step at one site of one model, and another mechanism can be lower. The energies have no vibrations, tunnelling or temperature.", "known_errors": "Against 10 measured activation energies of H₂'s reaction with dangling bonds and of the H's loss, with zero-point terms, HSE06 was 0.35 eV off on average (16% of their size). That missed our marks, but beat predicting no change between like cases. The others' mean misses were: HISS 0.36 eV (17%), r²SCAN 0.39 eV (18%). At the Si and Ge of a channel, its barriers counted from H₂ in the gas were on average 0.33 eV too low (21%), and its energies to free an H atom 0.48 eV too high (18%). Some of the measured barriers count from H₂ dissolved in the oxide, which could move that first error by 0.1 eV (6%) either way. Those are all in Si, SiGe, SiC or SiO₂, and no other material's, passivant's or step's energy was checked. In 162 cases drawn at random, a wider search from another seed found a top over 0.1 eV lower in r²SCAN for 11, by up to 1.05 eV (65% of its barrier). In 124 cases, VASP's r²SCAN barrier on the same structures differed by 0.01 eV on average (0.9%). A site alone was relaxed once from the clean stack's structure, with no search for lower forms. ", "notes": ["In HSE06 and r²SCAN the start's H₂ is stretched, so it is bound to the site and not free.", "In HSE06 and r²SCAN an atom over 5 Å away moves by over 0.4 Å between the ends, so the energies may include a change in the stack itself.", "The two paths differ in whether O202–Hf213 changes, so some of the functionals' spread may come from that."], "conventions": "The reaction energy is the end's less the start's. Each is this route's own local minimum, with the reactants or the products side by side, and their lowest form can lie well under it. Atoms keep their numbers in the clean stack, but for added ones and the site's own H, which follow those, and z runs across the layers. Each near atom is given in one periodic image, so a bond may cross the cell's edge. An IAO charge is an atom's charge in our DFT code's intrinsic atomic orbitals.", "bonds_in_HSE06": {"broken": ["O123–Hf211", "Hf135–O237", "Hf148–O162", "Hf166–O177", "Hf171–O200", "O202–Hf213", "H238–H239"], "formed": ["Si2–H238", "O128–Hf217", "O131–Hf215", "Hf135–O191", "Hf148–O221", "O158–Hf215", "Hf169–O181", "Hf169–H239", "Hf211–H239", "Hf215–O225", "Hf223–O237"]}, "barrier_eV": {"HSE06": 0.08, "HISS": 0.11, "r²SCAN": 0.06, "r²SCAN+rVV10": 0.06, "RPBE": 0.08}, "reverse_barrier_eV": {"HSE06": 1.35, "HISS": 1.51, "r²SCAN": 1.33, "r²SCAN+rVV10": 1.41, "RPBE": 1.07}, "reaction_energy_eV": {"HSE06": -1.27, "HISS": -1.4, "r²SCAN": -1.27, "r²SCAN+rVV10": -1.34, "RPBE": -0.99}, "eV over the neutral site alone and H₂ in the gas": {"start": {"HSE06": 0.68, "HISS": 0.64, "r²SCAN": 0.61, "r²SCAN+rVV10": 0.51, "RPBE": 1.02}, "top": {"HSE06": 0.76, "HISS": 0.74, "r²SCAN": 0.66, "r²SCAN+rVV10": 0.57, "RPBE": 1.1}, "end": {"HSE06": -0.59, "HISS": -0.76, "r²SCAN": -0.66, "r²SCAN+rVV10": -0.83, "RPBE": 0.03}}, "agreement_of_the_functionals": {"spread_of_the_barrier": "0.05 eV, or 62% of HSE06's barrier", "all_give_the_reaction_energy_one_sign": true}, "paths": {"HSE06": {"distance_along_it_angstrom": [0.0, 0.55, 1.64, 3.13, 4.26, 5.64, 6.91], "uncorrected_energy_eV": [0.0, 0.06, -0.46, -0.72, -0.74, -0.98, -1.26], "lengths_angstrom": {"Si2–H238": [2.21, 1.87, 1.52, 1.53, 1.54, 1.54, 1.54], "O123–Hf211": [2.5, 2.51, 2.85, 3.55, 3.7, 3.79, 3.81], "O128–Hf217": [3.24, 3.27, 3.29, 3.13, 2.87, 2.46, 2.36], "O131–Hf215": [3.25, 3.27, 3.33, 3.14, 2.79, 2.36, 2.33], "Hf135–O191": [2.91, 2.91, 2.88, 2.85, 2.86, 2.72, 2.46], "Hf135–O237": [2.28, 2.28, 2.28, 2.3, 2.34, 2.8, 3.14], "Hf143–H239": [2.1, 2.01, 2.22, 3.03, 3.2, 3.15, 3.02], "Hf148–O162": [2.45, 2.45, 2.47, 2.52, 2.54, 2.61, 2.98], "Hf148–O221": [3.48, 3.48, 3.4, 3.18, 3.14, 2.91, 2.57], "O158–Hf215": [3.23, 3.28, 3.36, 3.19, 2.69, 2.36, 2.41], "Hf166–O177": [2.22, 2.22, 2.21, 2.23, 2.26, 2.44, 3.11], "Hf169–O181": [3.81, 3.79, 3.59, 3.23, 3.03, 2.41, 2.28], "Hf169–H239": [2.88, 2.85, 2.3, 2.07, 2.04, 2.01, 2.01], "Hf171–O200": [2.49, 2.48, 2.48, 2.53, 2.64, 2.84, 2.99], "O202–Hf213": [2.15, 2.15, 2.14, 2.19, 2.23, 2.44, 2.87], "Hf211–H239": [2.56, 2.63, 2.22, 1.94, 1.93, 1.95, 1.97], "Hf215–O225": [3.67, 3.68, 3.63, 3.56, 3.26, 2.59, 2.34], "Hf223–O237": [3.28, 3.29, 3.28, 3.25, 3.14, 2.51, 2.2], "H238–H239": [0.8, 0.98, 1.93, 2.14, 2.14, 2.11, 2.15]}}, "r²SCAN": {"distance_along_it_angstrom": [0.0, 0.51, 1.51, 2.9, 4.02, 5.41, 6.56], "uncorrected_energy_eV": [0.0, 0.04, -0.38, -0.58, -0.69, -0.99, -1.26], "lengths_angstrom": {"Si2–H238": [2.17, 1.87, 1.52, 1.53, 1.54, 1.54, 1.54], "O123–Hf211": [2.45, 2.44, 2.68, 3.41, 3.66, 3.77, 3.8], "O128–Hf217": [3.22, 3.25, 3.29, 3.12, 2.85, 2.44, 2.35], "O131–Hf215": [3.23, 3.25, 3.32, 3.15, 2.84, 2.38, 2.33], "Hf135–O191": [2.89, 2.89, 2.86, 2.83, 2.83, 2.67, 2.45], "Hf135–O237": [2.29, 2.28, 2.28, 2.31, 2.35, 2.81, 3.14], "Hf143–H239": [2.1, 2.0, 2.12, 2.88, 3.13, 3.16, 3.07], "Hf148–O162": [2.46, 2.46, 2.47, 2.52, 2.55, 2.62, 2.95], "Hf148–O221": [3.47, 3.47, 3.41, 3.19, 3.05, 2.89, 2.56], "O158–Hf215": [3.22, 3.27, 3.36, 3.2, 2.88, 2.39, 2.43], "Hf166–O177": [2.23, 2.22, 2.22, 2.24, 2.28, 2.46, 3.07], "Hf169–O181": [3.83, 3.82, 3.66, 3.29, 3.03, 2.49, 2.33], "Hf169–H239": [2.87, 2.84, 2.34, 2.07, 2.03, 2.0, 2.0], "Hf171–O200": [2.5, 2.49, 2.48, 2.54, 2.64, 2.84, 2.98], "Hf211–H239": [2.56, 2.62, 2.28, 1.96, 1.93, 1.94, 1.96], "Hf215–O225": [3.65, 3.65, 3.61, 3.54, 3.28, 2.6, 2.35], "Hf223–O237": [3.27, 3.28, 3.28, 3.24, 3.13, 2.52, 2.21], "H238–H239": [0.81, 0.98, 1.89, 2.1, 2.11, 2.1, 2.12]}}}, "hydrogen's_vibrations_in_r²SCAN": {"moving_atoms_with_all_others_held": ["H238", "H239"], "harmonic_modes_per_cm": {"start": [538, 639, 838, 878, 1430, 3221], "top": ["101i", 730, 1031, 1126, 1521, 1599], "end": [637, 881, 972, 1228, 1491, 1904], "H₂ in the gas": [4437]}, "zero_point_energy_to_add_eV": {"barrier": {"H": -0.095, "D": -0.067}, "top_over_H₂_in_the_gas": {"H": 0.1, "D": 0.07}, "reverse_barrier": {"H": -0.069, "D": -0.049}, "reaction_energy": {"H": -0.027, "D": -0.019}}}, "rates": {"about": "Estimates as (kT/h) exp(−barrier/kT), with any zero-point term above, and with no entropy or tunnelling. They are for atoms that already lie as at that end, so the supply of a reactant isn't in them. A barrier under 0.15 eV has none, nor has a path with no top between its ends, or an end that is held or that lies over a dip. The isotope ratio is from the harmonic partition functions of the modes above. An error of 0.1 eV is a factor of 18 at 125 °C, and of 6 at 400 °C.", "reverse at 125 °C": {"log10_per_second": {"HSE06": -3.3, "HISS": -5.3, "r²SCAN": -3.0, "r²SCAN+rVV10": -4.1, "RPBE": 0.2}, "spread_in_decades": 5.5, "rate_over_that_with_D_for_every_moving_H": 1.9}, "reverse at 400 °C": {"log10_per_second": {"HSE06": 3.6, "HISS": 2.4, "r²SCAN": 3.7, "r²SCAN+rVV10": 3.1, "RPBE": 5.7}, "spread_in_decades": 3.3, "rate_over_that_with_D_for_every_moving_H": 1.6}}, "electrons_in_HSE06": {"gap of Si, eV": 1.13, "start": {"iao_charges": {"H238": 0.06, "H239": -0.03, "Si2": 0.32, "Hf143": 1.41}, "localised orbitals over the valence edge of Si": [{"eV": -0.48, "spin": "both", "filling": 1.0, "largest_shares": {"Si2": 0.13, "H238": 0.05, "Hf143": 0.04, "Si10": 0.04}}]}, "top": {"iao_charges": {"H238": 0.02, "H239": -0.15, "Si2": 0.43, "Hf143": 1.42}, "localised orbitals over the valence edge of Si": [{"eV": -0.51, "spin": "both", "filling": 1.0, "largest_shares": {"Si2": 0.09, "H239": 0.07, "H238": 0.06, "Hf143": 0.03}}, {"eV": -0.4, "spin": "both", "filling": 1.0, "largest_shares": {"Si2": 0.07, "H239": 0.07, "H238": 0.05, "Si10": 0.05}}]}, "end": {"iao_charges": {"H238": -0.16, "H239": -0.28, "Si2": 0.7, "Hf143": 1.58}}}, "ends_in_HSE06": {"start": [{"atom": "H238", "bonds_angstrom": {"H239": 0.802, "Hf143": 2.095}, "bond_angles_degrees": [79.5]}, {"atom": "H239", "bonds_angstrom": {"H238": 0.802}}, {"atom": "Si2", "bonds_angstrom": {"O118": 1.657, "Si10": 2.357, "Si9": 2.437}, "bond_angles_degrees": [97.4, 105.8, 105.9]}, {"atom": "Hf143", "bonds_angstrom": {"O197": 2.066, "O161": 2.073, "O155": 2.082, "H238": 2.095, "O134": 2.223, "O158": 2.242}}], "end": [{"atom": "H238", "bonds_angstrom": {"Si2": 1.54, "Hf143": 2.232}, "bond_angles_degrees": [121.6]}, {"atom": "H239", "bonds_angstrom": {"Hf211": 1.968, "Hf169": 2.007}, "bond_angles_degrees": [99.1]}, {"atom": "Si2", "bonds_angstrom": {"H238": 1.54, "O118": 1.65, "Si10": 2.344, "Si9": 2.365}, "bond_angles_degrees": [98.3, 107.9, 108.8, 109.6, 114.8, 115.8]}, {"atom": "Hf143", "bonds_angstrom": {"O161": 1.972, "O197": 2.089, "O155": 2.097, "O134": 2.141, "O158": 2.203, "H238": 2.232}}]}, "near_atoms_in_HSE06_angstrom": {"start": {"H239": [-0.04, -0.09, -0.2], "H238": [-0.17, 0.12, 0.56], "Hf143": [-0.23, 2.0, -0.35], "O175": [-1.41, -1.4, -1.13], "O158": [1.93, 1.38, -0.24], "O123": [1.59, -1.59, 1.1], "O161": [-0.2, 1.16, -2.25], "O155": [-2.21, 1.37, -0.48], "Hf211": [0.3, -2.55, -0.82], "O131": [1.69, -1.24, -1.63], "Hf169": [2.82, -0.44, -0.25], "Si2": [-0.83, 1.09, 2.43], "Hf212": [-2.34, 0.25, -2.22], "O118": [-2.11, 2.15, 2.35], "O197": [0.87, 3.66, -0.91], "Hf215": [1.5, 1.45, -3.44], "Hf213": [-2.91, -2.75, -0.89], "O134": [-1.58, 3.76, -0.39], "O202": [-1.19, -4.02, -0.63], "O181": [1.53, -4.02, -0.35], "Si9": [-1.95, -0.66, 3.7], "Si10": [0.72, 2.07, 3.91], "Hf147": [3.0, 3.29, -0.6], "O225": [4.3, 0.11, -1.48], "O125": [2.57, 3.58, 1.29], "O221": [2.29, -0.27, -4.03], "Hf174": [-3.55, 3.06, -0.54], "Si3": [-3.3, 3.2, 2.7], "Hf179": [-0.48, 5.06, -1.46], "O198": [-1.44, 4.12, -3.05], "Hf217": [4.95, 1.71, -2.64], "Hf223": [5.18, -1.71, -2.24], "O128": [2.97, 1.67, -5.21], "Si20": [-0.65, 3.41, 5.28], "O237": [3.82, -2.08, -5.21], "O162": [-1.79, -1.78, -6.34], "Hf148": [0.33, -0.67, -6.87], "O200": [1.14, 1.39, -7.37], "Hf171": [-1.19, 2.28, -7.31], "Hf135": [2.86, -3.33, -6.86], "Hf166": [3.37, -0.6, -8.82], "O177": [3.1, 1.48, -9.54], "O191": [3.67, -5.29, -8.85]}, "top, those over 0.1 Å from the start": {"H239": [0.0, 0.0, 0.0], "H238": [-0.25, 0.34, 0.89], "Si2": [-0.86, 1.02, 2.52]}, "end, those over 0.1 Å from the start": {"H239": [0.41, -0.87, -0.04], "H238": [-0.21, 0.67, 1.33], "Hf143": [-0.49, 1.98, -0.45], "O175": [-1.71, -1.41, -1.21], "O158": [1.6, 1.33, -0.68], "O123": [2.22, -0.83, 1.53], "O161": [-0.52, 1.21, -2.26], "O155": [-2.47, 1.28, -0.48], "Hf211": [0.03, -2.47, -1.12], "O131": [1.26, -0.99, -2.26], "Hf169": [2.35, -0.63, -0.48], "Si2": [-0.79, 1.05, 2.71], "Hf212": [-2.58, 0.25, -2.3], "O118": [-1.84, 2.22, 2.22], "O197": [0.65, 3.7, -0.78], "Hf215": [1.49, 1.17, -3.09], "Hf213": [-3.31, -2.61, -0.98], "O134": [-1.82, 3.66, -0.52], "O202": [-0.92, -4.15, -0.62], "O181": [1.84, -2.85, -0.3], "Si10": [0.89, 2.08, 3.98], "Hf147": [2.83, 3.41, -0.7], "O225": [3.46, 0.19, -2.29], "O125": [2.58, 3.32, 1.25], "O221": [1.84, -0.16, -4.69], "Hf174": [-3.82, 2.96, -0.6], "Si3": [-3.11, 3.2, 2.66], "Hf179": [-0.68, 4.98, -1.54], "O198": [-1.57, 4.0, -3.13], "Hf217": [4.66, 1.83, -2.92], "Hf223": [4.86, -1.58, -2.73], "O128": [3.34, 1.77, -4.88], "Si20": [-0.53, 3.45, 5.28], "O237": [3.91, -1.86, -4.7], "O162": [-2.11, -2.04, -6.26], "Hf148": [0.49, -0.7, -6.81], "O200": [1.5, 1.15, -7.28], "Hf171": [-1.31, 2.18, -7.37], "Hf135": [2.76, -3.71, -6.96], "Hf166": [3.5, -1.1, -8.72], "O177": [3.09, 1.76, -9.87], "O191": [3.63, -5.23, -8.68]}}, "other_routes_in_r²SCAN": ["Its top lies 0.00 eV over the given one's."], "run_times": ["r²SCAN relaxation in our DFT code (237 atoms): 120 s on 16 vCPUs (AMD EPYC).", "r²SCAN single point with a search for lower states in our DFT code (237 atoms): 243 s on 16 vCPUs (AMD EPYC).", "sketches of the reaction's routes from a model of springs: 4 s on 2 vCPUs (AMD EPYC).", "searches for saddles and their ends with a learned potential, and not DFT (238 atoms): 28 s on one shared H100.", "r²SCAN single point in our DFT code, 2 runs (238 atoms): 58 to 90 s each on 16 vCPUs (AMD EPYC, AMD EPYC 9755).", "r²SCAN relaxation of a reaction's end in our DFT code, 4 runs (238 atoms): 178 to 328 s each on 16 vCPUs (AMD EPYC, Intel Xeon).", "search of the reaction's routes with the learned potential PET-MAD (238 atoms): 847 s on 16 vCPUs (AMD EPYC).", "r²SCAN elastic band in our DFT code, 2 runs (238 atoms): 999 to 1,039 s each on 16 vCPUs (AMD EPYC).", "r²SCAN single point with a search for lower states in our DFT code, 4 runs (236 to 238 atoms): 16 to 25 s each on one H100.", "r²SCAN relaxation of a reaction's end in our DFT code (236 atoms): 13 s on one H100.", "HSE06 relaxation in our DFT code (237 atoms): 712 s on 16 vCPUs (AMD EPYC).", "HSE06 single point with a search for lower states in our DFT code (237 atoms): 1,194 s on 32 vCPUs (AMD EPYC).", "HSE06 relaxation of a reaction's end in our DFT code, 3 runs (236 to 238 atoms): 20 to 22 s each on one H100.", "HSE06 elastic band in our DFT code (238 atoms): 155 s on one H100.", "HSE06 single point with a search for lower states in our DFT code, 4 runs (236 to 238 atoms): 61 to 62 s each on one H100.", "HISS single point with a search for lower states in our DFT code, 4 runs (236 to 238 atoms): 78 to 80 s each on one H100.", "HISS single point with a search for lower states in our DFT code (237 atoms): 1,365 s on 32 vCPUs (AMD EPYC).", "RPBE single point with a search for lower states in our DFT code, 4 runs (236 to 238 atoms): 12 s each on one H100.", "RPBE single point with a search for lower states in our DFT code (237 atoms): 220 s on 16 vCPUs (AMD EPYC).", "r²SCAN+rVV10 single point with a search for lower states in our DFT code, 4 runs (236 to 238 atoms): 13 to 21 s each on one H100.", "r²SCAN+rVV10 single point with a search for lower states in our DFT code (237 atoms): 256 s on 16 vCPUs (AMD EPYC).", "r²SCAN displacements of hydrogen in our DFT code, 3 runs (238 atoms): 685 to 821 s each on 16 vCPUs (AMD EPYC 9755, Intel Xeon 6975P-C)."]}